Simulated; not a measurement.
{"formula": "DyPSe3S", "space_group": "P-1", "property": "point defect", "of": {"defect": "interstitial H"}, "method": {"name": "DD-RSH-CAM supercell at one k-point, with the atoms held where r²SCAN+rVV10 left them after a search in PBEsol, and corrected for its size", "program": "VASP 6.6.1, with our DFT code for the band gap and the permittivities, and pydefect 0.10.1 for the correction"}, "notes": ["Charges from +1 to −1 were calculated, in a supercell of 48 atoms whose images lie 11.0 Å apart. There, at one mean-value k-point, away from Γ, VASP relaxed eleven defect structures with PBEsol, and then, with r²SCAN+rVV10, the best at each charge that the defect held. A relaxation stops, often at its first step in the second functional, once it is predicted to gain under 4 meV more in the first or 8 meV in the second, and that gain is counted. One that runs out of steps may have up to 50 meV left. The size correction (after Kumagai and Oba) uses a static permittivity of 5.5 to 10.9 by axis.", "Only its likeliest places were calculated, so a lower one may have been missed. Only the nearest neighbours are listed, so longer bonds may be left out.", "The remaining notes are on the crystal's structure and ground state.", "Dy is calculated as trivalent, with its 4f electrons held in the core, so their moment and levels are left out. Its PAW file is pslibrary's, regenerated with an added f projector that was set by agreement with VASP.", "The gap in r²SCAN+rVV10 is typically 20 to 30% too narrow, by our tests."], "structure": {"cell": {"a": 6.641, "b": 6.8, "c": 7.163, "alpha": 84.93, "beta": 88.43, "gamma": 80.18}, "sites": [["Dy", "2i", 0.2116, 0.1968, 0.0656], ["P", "2i", 0.3076, 0.7705, 0.7989], ["Se", "2i", 0.0737, 0.0423, 0.7344], ["Se", "2i", 0.1222, 0.5321, 0.7683], ["Se", "2i", 0.4267, 0.2612, 0.3841], ["S", "2i", 0.3951, 0.7777, 0.073]], "relaxed_in": "r²SCAN+rVV10", "starting_structure": "a calculated one from the Open Quantum Materials Database"}, "values": {"host_band_gap_eV": 2.55, "stable_charges": [1, -1], "transition_levels": [{"charges": "+1/-1", "above_valence_band_eV": 1.87, "below_conduction_band_eV": 0.68}]}, "ground_state": {"method": "r²SCAN+rVV10", "program": "our DFT code", "energy_above_hull_meV_per_atom": 12, "magnetic_order_without_4f_moments": "none"}, "notes_on_the_results": {"notes": ["VASP then ran DD-RSH-CAM on three of the defect's structures and on the perfect cell, with the atoms held. Those are the states that were stable in r²SCAN or might become so, and the hybrid hasn't tested any other charge. The valence-band top is the perfect cell's highest level, moved by r²SCAN's step from its k-point to the true top, and the gap of 2.5 eV is DD-RSH-CAM's by our DFT code. The 4f electrons of Dy are held in the core, so any band edge, level or trapping that they would bring is left out. DD-RSH-CAM's share of exact exchange falls from 100% at short range to 17% at long range, which is the inverse of the crystal's electronic permittivity, and is half way between at 0.4 Å.", "As the Fermi level rises through the gap, the defect's charge goes from +1 to −1. (+1/−1) lies 1.87 eV above the valence-band top and 0.68 eV below the conduction-band bottom. It takes more than one electron at once (negative U), and there the charge 0 lies 0.17 eV higher.", "Counting from the valence-band top, the study from r²SCAN+rVV10's energies, in HSE06's gap of 2.1 eV, has (+1/−1) at 1.54 eV. That puts (+1/−1) 0.59 eV below HSE06's conduction-band bottom.", "At a charge of +1, it has 1 Se at 1.48 Å. At a charge of −1, it has 1 Se at 1.51 Å."], "on_the_method": {"known_error": "This sort of defect wasn't checked systematically, but donors' levels deeper than 0.1 eV were 0.4 eV from measured ones on average, and anion vacancies' 0.2 eV."}}, "run_times": {"this_property": ["Our DFT code, r²SCAN DFPT permittivity and Born charges with their ground state (12 atoms, 48 k-points, 576-point k-mesh for the field's response in a reduced basis): 4.0 min on 16 vCPUs (AMD EPYC).", "Our DFT code, RPA@r²SCAN dielectric matrix at one q-point with its ground state (12 atoms, 2 k-points, 1,324 empty bands, 150 eV screening cutoff): 17 s on 16 vCPUs (AMD EPYC).", "Our DFT code, DD-RSH-CAM single point (12 atoms, 36 k-points): 3.5 min on 16 vCPUs (Intel Xeon).", "Our DFT code, DD-RSH-CAM's screened stand-in single point with band energies (12 atoms, 36 k-points, bands at 5 k-points): 3.1 min on 16 vCPUs (AMD EPYC).", "Our DFT code, r²SCAN single point (12 atoms, 36 k-points): 14 s on 4 vCPUs (Intel Xeon).", "Our DFT code, r²SCAN single point (12 atoms, 140 k-points): 19 s on 16 vCPUs (Intel Xeon).", "Our DFT code, r²SCAN single point with band energies, 2 runs (12 atoms, 36 k-points): 10 s (bands at 66 k-points) and 12 s (bands at 126 k-points) on 16 vCPUs (AMD EPYC).", "Our DFT code, r²SCAN single point with band energies, 2 runs (12 atoms): 24 s (36 k-points, bands at 15 k-points) and 33 s (60 k-points, bands at 4 k-points) on 4 vCPUs (Intel Xeon).", "Our DFT code, HSE06 single point with band energies (12 atoms, 36 k-points, bands at 5 k-points): 3.9 min on 16 vCPUs (AMD EPYC).", "Our DFT code, r²SCAN DFPT Γ-point phonons, permittivity and Born charges with their ground state (12 atoms, 48 k-points, 576-point k-mesh for the field's response in a reduced basis): 11 min on 16 vCPUs (AMD EPYC).", "pydefect, finite-size charge corrections, 18 runs: 2 to 5 s each on 4 vCPUs, summing to 60 s.", "Its runs, timed or not, include those on the perfect crystal, and the semilocal search for the defect's structures."]}}